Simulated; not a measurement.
{"formula": "Hg2ZnSe3", "space_group": "Cc", "property": "Seebeck coefficient against doping and temperature", "of": {"carriers": "holes"}, "method": {"name": "Boltzmann equation at a constant relaxation time, on r²SCAN's bands with spin–orbit coupling and without rVV10", "program": "The DFT code and BoltzTraP2 26.3.1", "known_error": "In our tests on six undoped semimetals at 300 K, it had the wrong sign in four, and missed the measured coefficients by 9 to 177 μV/K. In later tests with the DFT code on ScAs and WSi₂, whose bands overlap by over 1 eV, it had the right signs, and missed their small coefficients by up to 7 μV/K. In our tests on 18 doped crystals with gaps under 1 eV in r²SCAN, it missed 76 measured coefficients by 24 μV/K in the median, and nine in ten by under 100."}, "notes": ["BoltzTraP2 interpolated the bands from 275 k-points that symmetry leaves distinct, and misses further points near the edges by about 2 meV.", "The undoped values hang on the gap, and the coefficient above all on the assumption that electrons and holes have the same relaxation time.", "Each mass is that of one parabolic band with as many holes and the same conductivity or Seebeck coefficient. Those are of the holes alone, and count the undoped crystal's own among them.", "The values without an axis are for grains of all orientations side by side. In so low a symmetry the axes are the conductivity's principal ones, which are found anew at each doping and temperature.", "While one sign of carrier conducts, the coefficient depends on how the relaxation time changes with energy, and not on its length. The second set of values has scattering in proportion to the density of states, which in doped crystals missed measurements by more, nearly always falling short, and sometimes had the wrong sign.", "Doping only moves the Fermi level in the static crystal's bands, which is crude at 10²¹ per cm³. Phonon drag and polarons are left out, and whether the crystal can be so doped or so heated isn't calculated."], "caution": "Some of these results are doubtful; see the notes after them.", "structure": {"cell": {"a": 7.29, "b": 12.711, "c": 7.276, "beta": 109.05}, "sites": [["Hg", "4a", 0, 0.0847, 0], ["Hg", "4a", 0.0058, 0.2569, 0.5009], ["Zn", "4a", 0.0007, 0.4203, -0.0008], ["Se", "4a", 0.1147, 0.4287, 0.3566], ["Se", "4a", 0.1213, 0.2623, 0.8863], ["Se", "4a", 0.1468, 0.0852, 0.3861]], "relaxed_in": "r²SCAN+rVV10", "starting_structure": "a calculated one from the Alexandria database"}, "values": {"net_doping_per_cm3": [1e+18, 1e+19, 1e+20, 1e+21], "seebeck_coefficient_microvolt_per_K": {"300 K": [-26, 220, 127, 50], "600 K": [-62, 92, 208, 90], "900 K": [-66, 2, 234, 122]}, "seebeck_coefficient_with_scattering_by_density_of_states_microvolt_per_K": {"300 K": [-50, -152, -90, 22], "600 K": [-14, -52, -170, 21], "900 K": [-14, -27, -112, -47]}, "seebeck_coefficient_by_axis_microvolt_per_K": {"best conducting": {"300 K": [-21, 219, 123, 52], "600 K": [-57, 95, 204, 92], "900 K": [-61, 7, 232, 121]}, "second": {"300 K": [-25, 220, 131, 50], "600 K": [-69, 97, 213, 92], "900 K": [-74, 8, 240, 126]}, "third": {"300 K": [-32, 221, 128, 48], "600 K": [-60, 82, 207, 87], "900 K": [-63, -11, 228, 118]}}, "conductivity_over_relaxation_time_1e18_per_ohm_m_s": {"300 K": [0.28, 0.44, 3.6, 32], "600 K": [0.99, 0.83, 3.5, 31], "900 K": [2.0, 1.7, 3.6, 30]}, "conductivity_over_relaxation_time_by_axis_1e18_per_ohm_m_s": {"best conducting": {"300 K": [0.31, 0.51, 4.0, 34], "600 K": [1.1, 0.9, 3.9, 33], "900 K": [2.1, 1.8, 3.9, 32]}, "second": {"300 K": [0.28, 0.42, 3.5, 33], "600 K": [0.95, 0.81, 3.5, 32], "900 K": [2.0, 1.7, 3.6, 31]}, "third": {"300 K": [0.26, 0.4, 3.3, 29], "600 K": [0.95, 0.78, 3.2, 28], "900 K": [2.0, 1.7, 3.3, 26]}}, "undoped_seebeck_coefficient_microvolt_per_K": {"300 K": -73, "600 K": -75, "900 K": -71}, "undoped_seebeck_coefficient_with_scattering_by_density_of_states_microvolt_per_K": {"300 K": -21, "600 K": -9, "900 K": -13}, "undoped_seebeck_coefficient_by_axis_microvolt_per_K": {"best conducting": {"300 K": -71, "600 K": -70, "900 K": -67}, "second": {"300 K": -72, "600 K": -81, "900 K": -79}, "third": {"300 K": -76, "600 K": -73, "900 K": -69}}, "undoped_conductivity_over_relaxation_time_1e18_per_ohm_m_s": {"300 K": 0.38, "600 K": 1.1, "900 K": 2.1}, "undoped_conductivity_over_relaxation_time_by_axis_1e18_per_ohm_m_s": {"best conducting": {"300 K": 0.42, "600 K": 1.1, "900 K": 2.2}, "second": {"300 K": 0.37, "600 K": 1.0, "900 K": 2.1}, "third": {"300 K": 0.36, "600 K": 1.0, "900 K": 2.0}}, "undoped_carriers_of_each_sign_per_cm3": {"300 K": 4.2e+17, "600 K": 2.2e+18, "900 K": 6.1e+18}, "fermi_level_below_the_valence_band_top_eV": {"300 K": [-0.07, -0.01, 0.08, 0.29], "600 K": [-0.16, -0.09, 0.04, 0.28], "900 K": [-0.23, -0.18, -0.01, 0.26]}, "conductivity_mass_in_electron_masses": {"300 K": [0.74, 0.74, 0.78, 0.88], "600 K": [0.79, 0.8, 0.81, 0.9], "900 K": [0.85, 0.85, 0.86, 0.95]}, "seebeck_mass_in_electron_masses": {"300 K": [0.96, 0.97, 1.1, 1.7], "600 K": [1.1, 1.1, 1.2, 1.6], "900 K": [1.3, 1.3, 1.3, 1.5]}, "highest_power_factor_over_relaxation_time_1e10_W_per_m_K2_s": {"300 K": 8.0, "600 K": 26, "900 K": 44}, "doping_at_that_power_factor_per_cm3": {"300 K": 1e+21, "600 K": 9e+20, "900 K": 9e+20}, "seebeck_coefficient_at_that_power_factor_microvolt_per_K": {"300 K": 50, "600 K": 96, "900 K": 128}, "with_a_coefficient_of_at_least_100_microvolt_per_K": {"highest_power_factor_over_relaxation_time_1e10_W_per_m_K2_s": {"300 K": 6.0, "600 K": 26}, "doping_at_that_power_factor_per_cm3": {"300 K": 2e+20, "600 K": 8e+20}, "seebeck_coefficient_at_that_power_factor_microvolt_per_K": {"300 K": 101, "600 K": 101}}, "gap_of_these_bands_eV": 0.01}, "ground_state": {"method": "r²SCAN+rVV10", "program": "dft", "energy_above_hull_meV_per_atom": 23, "magnetic_order": "none"}, "notes_on_the_results": {"notes": ["The undoped crystal's own electrons and holes change the coefficient by 10 μV/K or more up to 10¹⁹ per cm³ at 300 K, up to 10²⁰ at 600 K and up to 10²⁰ at 900 K, and the second set's often at heavier doping and lower temperature too. Those values, of which some even have their sign reversed, hang on the gap, and on giving electrons and holes the same relaxation time. r²SCAN usually makes a gap too narrow. HSE06 gives these bands a gap of 0.47 eV.", "The bands have next to no gap or overlap, against a gap of 0.08 eV without spin–orbit coupling. A narrow gap or an overlap can change much with the method, and these results with it.", "Within 0.3 eV of their top, the valence bands have maxima at Γ (one valley), at Γ (one valley, 0.03 eV lower) and at Γ (one valley, 0.29 eV lower).", "If the real crystal has a gap, even HSE06 may leave it too narrow or closed, since the structure was relaxed without one, which can move the bonds that set it.", "The highest power factor is sought among the dopings of 10¹⁷ to 10²¹ per cm³ that give the coefficient the carriers' own sign, and leave the Fermi level within 0.5 eV of the gap. At 300 K it is still rising at one of those limits. At 300 and 600 K its coefficient is under 100 μV/K in size, so the carriers' own conduction of heat would leave a poor thermoelectric.", "The remaining notes are on the crystal's structure and ground state.", "The ground state's bands, in r²SCAN+rVV10, touch or overlap only slightly, and that functional can close a real gap."]}, "run_times": {"this_property": ["r²SCAN single point (12 atoms, 36 k-points): 20 s on 4 vCPUs (AMD EPYC).", "r²SCAN single point (12 atoms, 288 k-points): 24 s on 16 vCPUs (AMD EPYC).", "r²SCAN single point with band energies, 2 runs (12 atoms, 160 k-points): 17 s (bands at 5 k-points) and 43 s (bands at 241 k-points) on 16 vCPUs (AMD EPYC).", "r²SCAN+SOC single point with band energies, 4 runs (12 atoms, 192 k-points): from 63 s (bands at 5 k-points) to 2.4 min (bands at 127 k-points) on 16 vCPUs (AMD EPYC), summing to 6.9 min.", "BoltzTraP2, band interpolation and Boltzmann transport (12 atoms, 12 bands, 275 irreducible k-points): 19 s on 4 vCPUs (AMD EPYC).", "BoltzTraP2, band interpolation and search for valleys (12 atoms, 12 bands, 275 irreducible k-points): 13 s on 4 vCPUs (AMD EPYC).", "Together these used 2.3 vCPU-hours."]}}